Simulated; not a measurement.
{"formula": "FeGeO3", "space_group": "C2/c", "property": "effective masses", "method": {"name": "r²SCAN+U without spin–orbit coupling or phonons, as the bare bands' conductivity masses, averaged over each edge's carriers at 300 K", "program": "The DFT code and BoltzTraP2 26.3.1"}, "notes": ["A carrier's mass is the harmonic mean over directions.", "The distance to the next band is the least at one k-point, among the states within 0.1 eV of the edge.", "The moments are held in their order, which a real crystal may have lost at 300 K. Another order, even of nearly the same energy, can halve or double a heavy mass.", "Values are capped at 50 mₑ. A heavier mass is only rough, and the interpolation's noise can make it far too light.", "These masses can depend strongly on the U, and with the same U two codes differed by a quarter in one of our tests. Real carriers in such a crystal may hop as small polarons, which are left out.", "The remaining notes are on the crystal's structure and ground state.", "In our tests on oxides, the gap in r²SCAN with a U missed measured ones by 0.5 eV on average, and was about as often too wide as too narrow.", "r²SCAN+U can choose the wrong magnetic order, or give one to a crystal that really has none."], "caution": "Some of these results are doubtful; see the notes after them.", "structure": {"cell": {"a": 9.822, "b": 9.163, "c": 5.212, "beta": 101.8}, "sites": [["Fe", "4e", 0, 0.0915, 0.25], ["Fe", "4e", 0, 0.7296, 0.25], ["Ge", "8f", 0.1993, 0.4078, 0.2834], ["O", "8f", 0.1159, 0.2596, 0.1186], ["O", "8f", 0.1195, 0.09, 0.6415], ["O", "8f", 0.1412, 0.4346, 0.5851]], "relaxed_in": "r²SCAN+U (U = 2.5 eV on Fe)", "starting_structure": "a measured one from the Crystallography Open Database"}, "values": {"electron_mass_mₑ": 0.37, "electron_masses_by_direction_mₑ": {"at 5° from c": 0.35, "along b": 0.39, "at 5° from the normal to the bc plane": 0.39}, "electron_density_of_states_mass_mₑ": 0.37, "effective_density_of_conduction_states_at_300_K_per_cm3": 5.6e+18, "distance_to_the_next_conduction_band_of_its_spin_eV": 1.59, "hole_mass_mₑ": 13, "hole_masses_by_direction_mₑ": {"along c": 4.5, "normal to the bc plane": "over 50", "along b": "over 50"}, "hole_density_of_states_mass_mₑ": 11, "effective_density_of_valence_states_at_300_K_per_cm3": 9.6e+20, "distance_to_the_next_valence_band_of_its_spin_eV": 0.18}, "ground_state": {"method": "r²SCAN+U", "program": "dft", "energy_above_hull_meV_per_atom": 8, "magnetic_order": "antiferromagnetic"}, "notes_on_the_results": {"notes": ["Holes: 4.49 mₑ along c, 800 normal to the bc plane and 2300 along b, with a harmonic mean of 13.4. Their density-of-states mass, with all bands and valleys, is 11.3 mₑ. At the edge's own wavevector, the next band of its spin lies 0.31 eV lower. Among the states within 0.1 eV of the edge, that vertical distance falls to about 0.18 eV.", "The magnetic cell is twice as large as the crystal's primitive cell. That folds the bands, so the next band can be the same one, brought from another wavevector."], "on_the_method": {"known_error": "We have no test on magnets or on bands as narrow as its holes', whose masses depend strongly on the functional and the U, and whose real carriers often hop as small polarons."}}, "run_times": {"this_property": ["r²SCAN+U single point with band energies, 6 runs (40 atoms, 90 k-points, spin-polarised): from 53 s (bands at 44 k-points) to 3.9 min (bands at 320 k-points) on 16 vCPUs (AMD EPYC), summing to 15 min.", "BoltzTraP2, band interpolation and Boltzmann transport (40 atoms, 10 bands, 372 irreducible k-points): 14 s on 4 vCPUs (Intel Xeon).", "Together these used 4.0 vCPU-hours."]}}